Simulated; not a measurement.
{"formula": "AlGe", "space_group": "Cmc2_1", "property": "orbital make-up of the electronic states", "method": {"name": "r²SCAN, with Löwdin's projections of the states", "program": "our DFT code", "known_error": "In our tests on 61 crystals, our DFT code and VASP agreed within 0.05 eV on a centre and 1 point on a share nine times in ten, but another choice of orbitals often changes a share by 10 to 60% of itself, and typically moves a centre by 0.1 eV, or by 0.3 for an early metal's d and 0.7 for a metal's p."}, "notes": ["Our DFT code projects the states on free atoms' orbitals, made orthogonal by Löwdin's method, and our own script averages over energy, so counts and shares are approximate.", "A shell's centre is the mean energy of the middle 80% of its filled states, over all its element's atoms, and its marks are the means around their 10% and 90% points. Its count includes its share of the bonds, so a formally empty shell has one too.", "Energies are from the Fermi level, and states are counted down to −17 eV. A shell may have gaps between its marks, so its centre is a mean and needn't be a level. Weight in a distant band can pull a mark far out, and the centre too.", "Densities of states are of both spins, and are converged to about 5%, except beside narrow peaks and in dips. Those at the Fermi level are averaged over about 0.1 eV, so beside a steep edge they take in its tail.", "The rest of the states lies in shells that aren't named, such as most elements' outer s, or in no orbital, as between the atoms."], "structure": {"cell": {"a": 3.004, "b": 7.944, "c": 7.234}, "sites": [["Al", "4a", 0, 0.1482, 0], ["Ge", "4a", 0, 0.1299, 0.343]], "relaxed_in": "r²SCAN", "starting_structure": "a calculated one from the Alexandria database"}, "values": {"filled_shells": {"Al 3p": {"electrons_per_atom": 1.8, "centre_eV": -4.03, "lower_mark_eV": -9.7, "upper_mark_eV": -0.8}, "Ge 4s": {"electrons_per_atom": 1.3, "centre_eV": -8.4, "lower_mark_eV": -10.6, "upper_mark_eV": -3.5}, "Ge 4p": {"electrons_per_atom": 2.9, "centre_eV": -2.74, "lower_mark_eV": -6.3, "upper_mark_eV": -0.7}}, "states_at_the_fermi_level_per_eV_per_atom": 0.14, "mean_states_per_eV_per_atom_in_ranges_from_the_fermi_level": {"−1.5 to 0 eV": 0.44, "−0.3 to 0 eV": 0.2, "0 to 0.3 eV": 0.11, "0 to 1.5 eV": 0.14}, "shares_at_the_fermi_level_percent": {"Ge 4p": 65, "Al 3p": 24, "Ge 4s": 5, "the rest": 5}, "states_at_the_fermi_level_per_eV_per_atom_of_its_element": {"Al 3p": 0.068, "Ge 4s": 0.015, "Ge 4p": 0.18}}, "ground_state": {"method": "r²SCAN", "program": "our DFT code", "energy_above_hull_meV_per_atom": 70, "magnetic_order": "none"}, "notes_on_the_results": {"notes": ["Within 1.5 eV of the Fermi level the density of states, per eV and atom and averaged over about 0.1 eV, is highest (0.55) at −1.15 eV. Within 1.5 eV of the Fermi level it is lowest (0.088) at +0.65 eV."]}, "run_times": {"this_property": ["Our DFT code, r²SCAN single point with density of states (4 atoms, 845 k-points, 4,761-point k-mesh for the density of states): 13 s on 16 vCPUs (AMD EPYC)."]}}